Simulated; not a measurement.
{"formula": "Ca2Ni2Zn3", "space_group": "C2/m", "property": "relaxed structure and formation energy", "method": {"name": "r²SCAN", "program": "dft", "known_error": "On alloys and other crystals with few anions or none in our tests, it missed measured formation enthalpies by 0.05 eV per atom and volumes by 1.5% on average. Its competing phases and elements may have used one too. Put on one zero, their energies agreed within 0.13 meV per atom in nine of ten, but about one magnetic run in fifty ended in another state."}, "notes": ["A learned potential took the relaxation's first steps, and DFT finished it. No distortion of lower symmetry was looked for, except any that an order of spins or orbitals brings, so the crystal may be unstable against one.", "The hull is built from a list of measured and predicted phases of these elements, in the same method. Most of those were relaxed by a learned potential and then loosely by DFT, which in a few left the potential's cell as it was.", "In our tests the cohesive energies of 22 transition metals missed by 0.4 eV per atom on average, and a compound carries its elements' errors in proportion.", "The states at the Fermi level are averaged over about 0.1 eV.", "A label such as Zn1 counts that element's sites, in the structure's order.", "The formation energy is relative to fcc Ca, ferromagnetic fcc Ni and hcp Zn.", "Our list of phases has no other structure of this formula, so none was compared."], "structure": {"cell": {"a": 10.207, "b": 3.984, "c": 7.003, "beta": 117.89}, "sites": [["Ca", "4i", 0.3625, 0, 0.2319], ["Ni", "4i", 0.3758, 0, 0.8043], ["Zn", "2a", 0, 0, 0], ["Zn", "4i", 0.156, 0, 0.4315]], "relaxed_in": "r²SCAN", "before_relaxation": {"source": "a calculated one from the Open Quantum Materials Database", "space_group": "C2/m", "cell": {"a": 10.191, "b": 4.037, "c": 7.041, "beta": 117.26}, "sites": [["Ca", "4i", 0.3612, 0, 0.2306], ["Ni", "4i", 0.3744, 0, 0.8042], ["Zn", "2a", 0, 0, 0], ["Zn", "4i", 0.1528, 0, 0.4336]]}}, "values": {"formation_energy_eV_per_atom": -0.276, "energy_above_hull_meV_per_atom": 0, "cohesive_energy_eV_per_atom": 2.83, "band_gap_eV": 0.0, "states_at_fermi_level_per_eV_per_atom": 0.51, "unenhanced_sommerfeld_coefficient_mJ_per_K2_per_mol_of_atoms": 1.2, "density_g_per_cm3": 5.19, "volume_Å3_per_atom": 17.98, "magnetic_order": "none", "dimensions_of_bonding": 3, "is_polar": false, "nearest_neighbours_Å": {"Ni–Zn": 2.41, "Ca–Ni": 2.8}, "neighbours": {"Ca": "4 Ni (1 at 2.80 and 3 at 3.06 Å), 8 Zn at 3.02 to 3.31 Å and 3 Ca (1 at 3.48 and 2 at 3.58 Å)", "Ni": "5 Zn (2 at 2.41, 2 at 2.51 and 1 at 2.52 Å), 1 Ni at 2.73 Å and 4 Ca (1 at 2.80 and 3 at 3.06 Å)", "Zn1": "4 Ni at 2.41 Å, 2 Zn at 2.68 Å and 6 Ca at 3.27 Å [icosahedron]", "Zn2": "3 Ni (2 at 2.51 and 1 at 2.52 Å), 3 Zn (2 at 2.62 and 1 at 2.68 Å) and 5 Ca (1 at 3.02, 2 at 3.16 and 2 at 3.31 Å)"}, "lowest_mixture_of_other_formulas": [{"formula": "Ca3Ni4Zn4", "space_group": "I-43m", "share_of_atoms": 0.71, "formation_energy_eV_per_atom": -0.261, "structure_is_from": "Alexandria"}, {"formula": "Ca21Ni2Zn36", "space_group": "Fd-3m", "share_of_atoms": 0.231, "formation_energy_eV_per_atom": -0.302, "structure_is_from": "the Materials Project"}, {"formula": "CaNi2Zn3", "space_group": "P6/mmm", "share_of_atoms": 0.059, "formation_energy_eV_per_atom": -0.31, "structure_is_from": "the Materials Project"}], "energy_above_that_mixture_meV_per_atom": -2}, "notes_on_the_results": {"notes": ["The relaxed crystal is itself among the listed phases, one from OQMD.", "No lower state came from starting with parallel or opposed spins."]}, "run_times": {"relaxation_and_ground_state": ["The learned potential PET-OMat, first guess at the structure, which DFT may not use (7 atoms): 13 s on 4 vCPUs (AMD EPYC).", "r²SCAN single point, 7 runs (7 atoms): from 8 s (72 k-points, spin-polarised) to 42 s (240 k-points, spin-polarised, light settings) on 4 vCPUs (AMD EPYC), summing to 2.6 min.", "r²SCAN single point, 5 runs: from 10 s (7 atoms, 756 k-points) to 15 s (14 atoms, 120 k-points, spin-polarised, light settings) on 16 vCPUs (AMD EPYC), summing to 62 s.", "r²SCAN relaxation (7 atoms, 288 k-points, 5 steps): 11 s on 16 vCPUs (AMD EPYC).", "r²SCAN single point with band energies (7 atoms, 400 k-points, bands at 482 k-points): 15 s on 16 vCPUs (AMD EPYC).", "Together these used 35 vCPU-minutes."]}}